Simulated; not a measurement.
{"property": "core-level binding energies and their shifts (XPS)", "surface": "bare Co(0001)", "species": "NEt3 (triethylamine), adsorbed whole. Its N is bonded to 1 Co of the surface.", "structure_from": "r²SCAN+rVV10 in our DFT code relaxed it, after a search with a learned potential. It's the lowest structure found in which the adsorbate stays whole, and its reactions, which may lead lower, weren't searched for. In that functional it lies at -1.15 eV from the clean slab and the free adsorbate.", "series": ["Core levels after adsorption of NEt3 on the close-packed faces of bare metals, changing the metal", "Core levels after adsorption of NEt3 on the metals, nitrides and oxides that meet in selective deposition, changing the surface"], "slab": "The slab was cut from the bulk crystal, with 4 atomic layers. The lowest 2 are held at the bulk's places. Here its cell has 64 Co, 6 C, N and 15 H in all, on 0.84 nm², which makes 1.19 of the added species per nm².", "definition": "A binding energy is the energy that takes one electron out of that atom's core shell, with the other electrons relaxed and the nuclei held, as in the main line of an X-ray photoelectron spectrum (XPS). It counts from the Fermi level. For a shift from a gas, the clean face's work function is added. A shift is this line less the other, so that a positive one is a higher binding energy. Its initial-state part is the change in the depth of the shell's Kohn–Sham level without a hole, and its final-state part is the rest, which is negative where the hole is better screened. Satellites, multiplets and vibrations are left out.", "method": "Plane-wave PAW DFT in VASP 6.6.1, in r²SCAN, RPBE and PBEsol, all on that one structure, with a cutoff of 450 eV, real-space projectors, Gaussian smearing of 0.15 eV, a shifted 3×3 mesh, and the Coulomb kernel cut off across the vacuum. The PAW files are Co, C, N_GW and H. Each energy is the difference of two self-consistent total energies, with and without the hole (ΔSCF). The hole is spherical and has no spin, and the rest of the core is frozen. The runs are spin-polarised, with a free moment. The electron goes to the Fermi level. Our own classical correction, for a charge and its mirror image with the calculated dipole, takes out the repulsion of the hole's periodic images. Charges are Bader's, from critic2, and count the hole's own. They're only a rough guide to a shift, since a hole makes its atom's basin swell, and the border between two atoms of one element moves easily. So a species' gain of Bader electrons overstates what the hole draws from the slab, most of all where its atom is bonded to the surface. A bond here is a distance within about 0.4 Å of the sum of two covalent radii.", "scale": "The calculation gives only differences, so each functional is made to match one measured line of each element, which no shift depends on: N 1s at 405.52 eV in NH3 gas (as given by Jana and Herbert, 2023); C 1s at 290.84 eV in CH4 gas (as given by Wang and Chong, 2025); Co 2p3/2 at 778.06 eV from the Fermi level in CoTe₂ (as given by Shelke et al., 2025).", "known_errors": "Our lab check was on faces of metals, clean and with atoms or small molecules. r²SCAN missed 19 measured shifts of the substrate's own top atoms by 0.07 eV on average, or 20% of their mean size (RPBE by 0.06 eV and PBEsol by 0.06 eV), and by 0.1 at most, and had the right sign in 15 of the 15 of 0.2 eV or more. It missed 34 binding energies by 0.20 eV on average, or 0.05% (RPBE by 0.26 eV and PBEsol by 0.27 eV), and by 0.7 at most. In a change of those from one species or surface to another it missed by 0.29 eV, or 23% of the changes' mean size. That met our own marks. It had no case like this one, with such a species on this sort of substrate, so these values' errors may be larger. The scale of Co is set in a metallic crystal, and carries over to other materials less well. On such scales r²SCAN's binding energies of gases were off from measurements by -0.1 to +0.1 eV for Sn, -1.2 to -0.3 eV for Ti, -1.1 to -0.3 eV for Cr, +0.3 to +0.4 eV for Fe and +0.2 to +0.9 eV for Co (at most 0.3%), and no other element was tested. A distance between such a line and another element's has that error too, and shifts between like compounds should be surer. On the molecules by which we chose the PAW files, r²SCAN's shifts differed on average from those of all-electron PySCF, whose whole core relaxes, by 0.04 eV for N (1%; 8 molecules; 0.02 eV in the final-state part alone), 0.05 eV for C (1%; 10 molecules; 0.03 eV in the final-state part alone) and 0.04 eV for Co (5%; 2 molecules; 0.17 eV in the final-state part alone). In tests on Al, Cu or Ru, a line moved by 0.02 eV on average and 0.07 at most with the holes twice as far apart, at the same coverage (6 holes, in PBEsol); by 0.01 eV on average and 0.02 at most with a finer k-mesh (6 holes, in PBEsol); by 0.04 eV on average and 0.14 at most with a cutoff of 600 eV and exact projectors (6 holes, in r²SCAN). At the top of a tall species the holes' distance moved one by 0.11 eV. No thicker slab of a metal was tested. No shift of a surface species from a free molecule was checked against measurements, and such a one also has the error of the face's vacuum level. The lines are for this coverage, and include the field of the species in the other cells. In three PBEsol tests outside metals, a quarter of the coverage moved a line by 0.14 to 0.37 eV, or 14 to 27% of the species' change to the vacuum level. A line also depends on its structure: bonds 0.02 Å shorter moved one molecule's Hf 4f by 0.22 eV.", "substrate": {"about": "Its own lines are of a hole in a supercell of 36 atoms of the bulk crystal, at the slab's calculated lattice. The scales' crystals have lattices of their own, so even a pure metal's line can differ a little from the one that sets its scale.", "binding_energy_eV": {"Co 2p3/2": {"r²SCAN": 778.42, "RPBE": 778.29, "PBEsol": 778.35}}, "clean_face's_work_function_eV": {"r²SCAN": 5.01, "RPBE": 4.78, "PBEsol": 5.1}, "work_function_with_the_species_in_r²SCAN_eV": 3.41}, "lines": [{"line": "N 1s", "atom": "N1", "which_is": "N in NEt3, bonded to 3 C, and to Co of the surface", "atoms_like_it_with_itself": 1, "bond_lengths_ang": {"C": [1.49, 1.49, 1.49], "surface Co": [2.28]}, "height_over_the_clean_face's_outermost_heavy_atom_ang": 2.6, "doubt": "With a hole in every cell the work function is under 2 eV, so the species probably draws too many electrons. In one such test, putting the holes twice as far apart cut those by 30%, and the line by 0.11 eV.", "binding_energy_eV": {"r²SCAN": 399.61, "RPBE": 399.68, "PBEsol": 399.73}, "shifts": [{"from": "free NEt3's N bonded to 3 C", "eV": {"r²SCAN": 0.46, "RPBE": 0.31, "PBEsol": 0.49}, "initial-state_part_in_r²SCAN_eV": 2.8, "final-state_part_in_r²SCAN_eV": -2.34}], "in_r²SCAN": {"bader_charge_without_and_with_the_hole_e": [-1.06, -1.11], "species'_gain_of_bader_electrons_with_the_hole": 0.38, "correction_for_the_hole's_images_already_included_eV": -0.08}}, {"line": "C 1s", "atom": "C2", "which_is": "C in NEt3, bonded to 2 H, N and C", "atoms_like_it_with_itself": 3, "bond_lengths_ang": {"H": [1.09, 1.1], "N": [1.49], "C": [1.51]}, "height_over_the_clean_face's_outermost_heavy_atom_ang": 3.3, "doubt": "With a hole in every cell the work function is under 2 eV, so the species probably draws too many electrons. In one such test, putting the holes twice as far apart cut those by 30%, and the line by 0.11 eV.", "binding_energy_eV": {"r²SCAN": 285.89, "RPBE": 285.9, "PBEsol": 285.83}, "shifts": [{"from": "free NEt3's C bonded to 2 H, N and C", "eV": {"r²SCAN": -0.14, "RPBE": -0.3, "PBEsol": -0.16}, "initial-state_part_in_r²SCAN_eV": 1.79, "final-state_part_in_r²SCAN_eV": -1.93}], "in_r²SCAN": {"bader_charge_without_and_with_the_hole_e": [0.32, -0.79], "species'_gain_of_bader_electrons_with_the_hole": 0.38, "correction_for_the_hole's_images_already_included_eV": -0.11}}, {"line": "C 1s", "atom": "C3", "which_is": "C in NEt3, bonded to 3 H and C", "atoms_like_it_with_itself": 3, "bond_lengths_ang": {"H": [1.09, 1.09, 1.1], "C": [1.51]}, "height_over_the_clean_face's_outermost_heavy_atom_ang": 3.1, "doubt": "With a hole in every cell the work function is under 2 eV, so the species probably draws too many electrons. In one such test, putting the holes twice as far apart cut those by 30%, and the line by 0.11 eV.", "binding_energy_eV": {"r²SCAN": 284.73, "RPBE": 284.75, "PBEsol": 284.65}, "shifts": [{"from": "free NEt3's C bonded to 3 H and C", "eV": {"r²SCAN": -0.62, "RPBE": -0.8, "PBEsol": -0.65}, "initial-state_part_in_r²SCAN_eV": 1.67, "final-state_part_in_r²SCAN_eV": -2.29}], "in_r²SCAN": {"bader_charge_without_and_with_the_hole_e": [0.01, -1.12], "species'_gain_of_bader_electrons_with_the_hole": 0.38, "range_of_the_like_atoms'_initial-state_shifts_from_this_one_eV": [-0.03, 0.11], "correction_for_the_hole's_images_already_included_eV": -0.08}}, {"line": "Co 2p3/2", "atom": "Co4", "which_is": "surface Co bonded to 9 Co, and to N of the species", "atoms_like_it_with_itself": 1, "bond_lengths_ang": {"Co": "2.49 to 2.61", "species N": [2.28]}, "height_over_the_clean_face's_outermost_heavy_atom_ang": 0.3, "doubt": "The atom has a moment, so its measured line is split by the hole's spin, and this is only about the mean of those parts.", "binding_energy_eV": {"r²SCAN": 778.26, "RPBE": 778.08, "PBEsol": 778.15}, "shifts": [{"from": "the substrate's own line", "eV": {"r²SCAN": -0.16, "RPBE": -0.21, "PBEsol": -0.2}, "initial-state_part_in_r²SCAN_eV": -0.23, "final-state_part_in_r²SCAN_eV": 0.07}], "in_r²SCAN": {"bader_charge_without_and_with_the_hole_e": [0.16, 0.05], "moment_without_and_with_the_hole_muB": [1.89, 0.58], "correction_for_the_hole's_images_already_included_eV": 0.0}}], "agreement_of_the_functionals": {"shifts_whose_sign_they_agree_on": 4, "shifts_whose_sign_they_disagree_on": 0, "their_mean_span": "0.14 eV, or 41% of the shifts' mean size"}, "clean_face's_top_atoms'_binding_energies_in_r²SCAN_eV": ["Co bonded to 9 Co, 0.0 Å deep: 778.28", "Co bonded to 12 Co, 1.9 Å deep: 778.47"], "structure": {"about": "In Å, with z along the outward normal. The atoms with lines are numbered, and the rest of the species and the slab's nearest atoms follow.", "cell_ang": [[9.853, 0.0, 0.0], [-4.927, 8.533, 0.0], [0.0, 0.0, 21.0]], "atoms": ["N1 0.00 0.00 0.00", "C2 -1.18 0.59 0.70", "C3 -1.08 -2.25 0.48", "Co4 -0.18 0.02 -2.27", "C 0.18 -1.40 0.47", "C -1.30 2.10 0.61", "C 1.25 0.75 0.31", "C 1.64 0.91 1.78", "H -1.74 -2.01 1.31", "H -0.80 -3.30 0.54", "H -1.67 -2.13 -0.44", "H 0.58 -1.38 1.50", "H 0.95 -1.86 -0.16", "H -1.15 0.29 1.75", "H -2.07 0.13 0.25", "H -0.53 2.62 1.19", "H -2.28 2.40 0.99", "H -1.23 2.46 -0.42", "H 1.15 1.74 -0.14", "H 2.06 0.24 -0.22", "H 2.49 1.59 1.82", "H 1.95 -0.03 2.23", "H 0.84 1.34 2.38", "Co -1.41 -2.12 -2.59", "Co -1.40 2.16 -2.59", "Co 2.31 0.02 -2.60", "Co 1.07 -2.12 -2.60", "Co -2.64 0.02 -2.60", "Co 1.07 2.17 -2.61", "Co -0.18 -1.37 -4.46", "Co 1.03 0.72 -4.47", "Co -1.39 0.73 -4.47", "Co 4.76 -4.23 -2.59", "Co 5.98 -2.11 -2.59", "Co 2.29 -4.24 -2.60", "Co 2.29 4.28 -2.60", "Co 4.76 4.29 -2.60", "Co 3.53 2.16 -2.59", "Co -3.86 2.15 -2.59", "Co 3.53 -2.11 -2.59"]}, "run_times": ["the ground state of a slab in VASP, in PBEsol and then RPBE and then r²SCAN (86 atoms): 5,491 s on 16 vCPUs (AMD EPYC).", "a core hole of a slab in VASP, in PBEsol and then RPBE and then r²SCAN, 4 runs (86 atoms): 5,426 to 8,009 s each on 16 vCPUs (AMD EPYC, Intel Xeon)."]}